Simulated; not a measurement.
{"formula": "CsGdMnSe3", "space_group": "Cmcm", "property": "Mössbauer parameters", "of": {"nucleus": "155Gd"}, "method": {"name": "r²SCAN+rVV10", "program": "dft", "known_error": "In our tests its isomer shifts missed 17 measured ones by 0.02 mm/s on average, of a range of 0.7."}, "notes": ["The parameters are for atoms at rest. Velocities are for the γ ray of 86.5 keV. The coupling is eQVzz, for the ground level's tabulated quadrupole moment Q of +1270 mb (Stone, IAEA, INDC(NDS)-0833, 2021).", "The isomer shift is against a source in SmPd₃, from the density at the nucleus by a straight line that is fitted to the measured shifts of 17 sites. Thirteen of those sites are in closely related silicides, and none is in an oxide. In our tests on three metals, Vzz was 0.4 to 1.6 times the measured one.", "Spin–orbit coupling is left out, which can move the gradients at and beside Gd. In our tests it moved some heavy elements' by next to nothing, and Bi's in Bi₂Se₃ by over half.", "The gradients are those of the magnetic state, whose order, uneven filling of the orbitals or slight distortion can give a site a gradient or an asymmetry that the structure's symmetry forbids.", "The remaining notes are on the crystal's structure and ground state.", "Without a U, the gap in r²SCAN+rVV10 of a compound with moments on an open d shell can be several times too narrow.", "r²SCAN+rVV10 can choose the wrong magnetic order, or give one to a crystal that really has none."], "caution": "The crystal's structure or ground state is in some doubt; see the notes after the results.", "values": {"sites": {"Gd": {"isomer_shift_mm_per_s": 0.52, "quadrupole_coupling_mm_per_s": 2.84, "Vzz_1e21_V_per_m2": 6.45, "asymmetry": 0.45, "Vzz_axis": "at 17° to its shortest bond (to Se)"}}}, "structure": {"cell": {"a": 4.205, "b": 15.741, "c": 11.109}, "sites": [["Cs", "4c", 0, 0.2605, 0.25], ["Gd", "4a", 0, 0, 0], ["Mn", "4c", 0, 0.5404, 0.25], ["Se", "4c", 0, 0.9473, 0.25], ["Se", "8f", 0, 0.3797, 0.5571]], "relaxed_in": "r²SCAN+rVV10", "starting_structure": "a measured one from the Crystallography Open Database"}, "ground_state": {"method": "r²SCAN+rVV10", "program": "dft", "energy_above_hull_meV_per_atom": 0, "magnetic_order": "antiferromagnetic"}, "notes_on_the_results": {"notes": ["No hyperfine field is given, since in our tests at Eu and Gd its contact part was 3 to 8 times the whole measured field.", "The remaining notes are on the crystal's structure and ground state.", "In its magnetic order, a distortion shifts atoms by up to 0.01 Å, which is averaged out in the structure that is given."]}, "run_times": {"this_property": ["r²SCAN+rVV10 single point with electric field gradients (24 atoms, 60 k-points, spin-polarised): 2.3 min on 16 vCPUs (AMD EPYC)."]}}